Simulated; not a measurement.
{"formula": "GeSb2Se4", "space_group": "R-3m", "property": "point defect", "of": {"defect": "Sb vacancy"}, "method": {"name": "HSE06 supercell at one k-point, with the atoms held where r²SCAN+rVV10 left them after a search in PBEsol, and corrected for its size", "program": "VASP 6.6.1, with our DFT code for the band gap and the permittivities, and pydefect 0.10.1 for the correction"}, "notes": ["At a charge of −1 or above, the vacancy's holes can bond the anions around it in many ways. So further starting structures brought those anions together, or moved one towards the empty site. The most promising new structures, if any, were also relaxed in r²SCAN+rVV10, and count where it finds them clearly lower. A still lower one isn't ruled out.", "A shallow level's depth isn't the hybrid's own, since the model takes its mass and permittivity from the study in r²SCAN."], "caution": "Some of these results are doubtful; see the notes after them.", "structure": {"cell": {"a": 4.009, "c": 38.682}, "sites": [["Ge", "3a", 0, 0, 0], ["Sb", "6c", 0, 0, 0.4236], ["Se", "6c", 0, 0, 0.1302], ["Se", "6c", 0, 0, 0.2923]], "relaxed_in": "r²SCAN+rVV10", "starting_structure": "a calculated one from the Open Quantum Materials Database"}, "values": {"host_band_gap_eV": 0.41, "stable_charges": [0, -1, -2, -3], "transition_levels": [{"charges": "0/-1", "above_valence_band_eV": 0.0, "below_conduction_band_eV": 0.41, "kind": "shallow acceptor"}, {"charges": "-1/-2", "above_valence_band_eV": 0.0, "below_conduction_band_eV": 0.41, "kind": "shallow acceptor"}, {"charges": "-2/-3", "above_valence_band_eV": 0.0, "below_conduction_band_eV": 0.41, "kind": "shallow acceptor"}]}, "ground_state": {"method": "r²SCAN+rVV10", "program": "our DFT code", "energy_above_hull_meV_per_atom": 30, "magnetic_order": "none"}, "notes_on_the_results": {"notes": ["Charges from +3 to −3 were calculated, in a supercell of 49 atoms whose images lie 10.6 Å apart. There, at one mean-value k-point, away from Γ, VASP relaxed 33 defect structures with PBEsol, and then, with r²SCAN+rVV10, the best at each charge that the defect held. A relaxation stops, often at its first step in the second functional, once it is predicted to gain under 4 meV more in the first or 8 meV in the second, and that gain is counted. One that runs out of steps may have up to 50 meV left. The size correction (after Kumagai and Oba) uses a static permittivity taken as 23 to over 200 by axis. In our DFT code's perturbation theory with r²SCAN a polar vibration is imaginary, at 23i cm⁻¹, perhaps only for want of k-points, and that vibration is taken as real and very soft. That functional gives this crystal a direct gap of only 0.29 eV, so the permittivity is a rough one, from a coarse k-mesh that avoids the points of high symmetry.", "VASP then ran HSE06 on two of the defect's structures and on the perfect cell, with the atoms held. Those are the states that were stable in r²SCAN or might become so, and the hybrid hasn't tested any other charge. The valence-band top is the perfect cell's highest level, moved by r²SCAN's step from its k-point to the true top, and the gap of 0.4 eV is HSE06's by our DFT code. These values leave out spin–orbit coupling, which narrows the ground state's gap by 0.08 eV.", "As the Fermi level rises through the gap, the defect's charge goes from 0 to −1, then −2, then −3. (0/−1) is shallow: no deeper state of its hole was found, and a hydrogen-like model with a calculated band mass of 0.22 free-electron masses binds it by under 0.01 eV. (−1/−2) is shallow: no deeper state of its hole was found, and a hydrogen-like model with a calculated band mass of 0.22 free-electron masses binds it by under 0.01 eV. (−2/−3) is shallow: no deeper state of its hole was found, and a hydrogen-like model with a calculated band mass of 0.22 free-electron masses binds it by under 0.01 eV. No positive state was found to be stable in the gap.", "Counting from the valence-band top, the study from r²SCAN+rVV10's energies, in the same gap, has (0/−1) shallow, under 0.01 eV from the valence-band top by a hydrogen-like model; (−1/−2) shallow, under 0.01 eV from the valence-band top by a hydrogen-like model; (−2/−3) shallow, under 0.01 eV from the valence-band top by a hydrogen-like model.", "At a charge of −3, its 6 nearest Se (at first 2.78 to 3.00 Å away) move by under 0.05 Å on average.", "In HSE06 some of the charge is in a band at a charge of −2, so that state is left out.", "These further numbers aren't settled. A state at a charge of −2 isn't counted, since some of the charge is in a band. If it is counted, then by HSE06's own states, at −2 and −3, (−2/−3) lies 0.54 eV inside the valence band. The energy of so spread a hole depends on the cell. At its one k-point, the perfect crystal's highest filled level lies 0.41 eV below the valence-band top, and the hole gains up to 0.10 eV by exchange with itself.", "The remaining notes are on the crystal's structure and ground state.", "In r²SCAN+rVV10, a gap as narrow as this crystal's is often half the real one, or less."], "on_the_method": {"known_error": "This sort of defect wasn't checked systematically, but donors' levels deeper than 0.1 eV were 0.3 eV from measured ones on average, and anion vacancies' 0.5 eV."}}, "run_times": {"this_property": ["Our DFT code, r²SCAN single point, 2 runs (7 atoms): 5 s (64 k-points) and 7 s (256 k-points) on 4 vCPUs (AMD EPYC).", "Our DFT code, r²SCAN single point with band energies, 3 runs (7 atoms, 128 k-points): from 5 s (bands at 3 k-points) to 12 s (bands at 89 k-points) on 4 vCPUs, summing to 23 s.", "Our DFT code, HSE06 single point with band energies, 2 runs (7 atoms, 100 k-points): 28 min (bands at 3 k-points) and 29 min (bands at 5 k-points) on 16 vCPUs (AMD EPYC).", "Our DFT code, r²SCAN single point with band energies (7 atoms, 98 k-points, bands at 4 k-points): 7 s on 4 vCPUs (AMD EPYC).", "Our DFT code, r²SCAN DFPT permittivity and Born charges with their ground state (7 atoms, 64 k-points): 9.3 min on 4 vCPUs (AMD EPYC).", "Our DFT code, r²SCAN DFPT Γ-point phonons with their ground state (7 atoms, 64 k-points): 5.1 min on 16 vCPUs (AMD EPYC).", "pydefect, finite-size charge corrections, 39 runs: 2 to 4 s each on 4 vCPUs, summing to 1.9 min.", "Its runs, timed or not, include those on the perfect crystal, and the semilocal search for the defect's structures."]}}